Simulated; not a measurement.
{"formula": "MnF2", "space_group": "P4_2/mnm", "property": "surface energy and band edges", "of": {"face": "(1 1 0)", "termination": "F, with Mn2F2 at 1.35 Å beneath it as cut"}, "method": {"name": "r²SCAN+U (U = 1.7 eV on Mn) on a slab, with HSE06 for the band edges that are marked so", "program": "dft", "known_error": "Magnets with a gap are untested, and on ten faces of other crystals ionisation energies were on average 0.8 eV too low in r²SCAN and 0.4 eV off in HSE06, and up to 1.7 and 1.1 too low. No slab in those tests had a U."}, "notes": ["The slab was started in the crystal's magnetic order, and no other was tried at the face.", "The band edges are the crystal's own, and leave out the face's states in the gap.", "The moments are sizes, for each element's outermost atoms, however deep those lie. Each is within a sphere whose radius is about 0.4 of its atom's shortest bond, so a change in that bond at the face changes the value by that alone.", "The cut breaks 8.7 Mn–F (2.11 Å) bonds per nm², for the two new faces together.", "With a U, the d or f electrons at a face may have several states, and no other was sought.", "The slab is bare and stoichiometric. A learned potential (PET-OMat) chose its cut and starting positions, from which r²SCAN+U relaxed it, with its middle held. A reconstruction may have been missed.", "The remaining notes are on the crystal's structure and ground state.", "In our tests on five chlorides and bromides, the gap in r²SCAN with a U was up to 1.5 eV too narrow. We have tested no fluoride, whose gap may be several eV too narrow.", "r²SCAN+U can choose the wrong magnetic order, or give one to a crystal that really has none."], "caution": "Some of these results are doubtful; see the notes after them.", "structure": {"cell": {"a": 4.887, "c": 3.319}, "sites": [["Mn", "2a", 0, 0, 0], ["F", "4f", 0.3051, 0.3051, 0]], "relaxed_in": "r²SCAN+U (U = 1.7 eV on Mn)", "starting_structure": "a measured one from the Crystallography Open Database", "slab": {"atoms": 36, "thickness_A": 20.7, "surface_cell": {"a": 3.32, "b": 6.91, "gamma": 90.0}}}, "values": {"surface_energy_J_per_m2": 0.57, "ionisation_energy_eV": 6.92, "electron_affinity_eV": 3.27, "ionisation_energy_hse06_eV": 7.69, "electron_affinity_hse06_eV": 2.88, "gap_at_face_eV": 2.61, "filled_surface_states_above_valence_top_eV": 0.92, "empty_surface_states_below_conduction_bottom_eV": 0.13, "tensile_surface_stress_averaged_over_directions_N_per_m": 0.3, "outer_atoms_move_out_from_slab_middle_A": {"F": -0.06}, "moment_within_spheres_of_topmost_atoms_μB": {"Mn": 4.17}, "their_moment_within_spheres_in_the_crystal_μB": {"Mn": 4.26}}, "ground_state": {"method": "r²SCAN+U", "program": "dft", "energy_above_hull_meV_per_atom": 0, "magnetic_order": "antiferromagnetic"}, "notes_on_the_results": {"notes": ["The surface stress isn't converged with thickness: a thinner slab gives 0.6 N/m."]}, "run_times": {"this_property": ["The learned potential PET-OMat, first guess at the structure, which DFT may not use (6 atoms): 12 s on 4 vCPUs (AMD EPYC).", "The learned potential PET-OMat, screening and relaxations of candidate slabs, 3 runs (at most 96 atoms): from 27 s (1 face) to 4.5 min (13 faces) on 16 vCPUs, summing to 5.4 min.", "r²SCAN+U relaxation in a fixed cell, 6 runs (spin-polarised, cell with vacuum): from 15 s (24 atoms, 15 k-points, 4 steps) to 43 s (30 atoms, 20 k-points, 4 steps) on 16 vCPUs (AMD EPYC), summing to 2.5 min.", "r²SCAN+U single point, 6 runs (spin-polarised): from 9 s (6 atoms, 175 k-points) to 42 s (24 atoms, 21 k-points, cell with vacuum) on 4 vCPUs (AMD EPYC), summing to 2.0 min.", "r²SCAN+U single point, 6 runs (spin-polarised, cell with vacuum): from 12 s (24 atoms, 20 k-points) to 33 s (36 atoms, 20 k-points) on 16 vCPUs (AMD EPYC), summing to 2.0 min.", "r²SCAN+U single point with band energies, 3 runs (spin-polarised, cell with vacuum): from 48 s (36 atoms, 21 k-points, bands at 28 k-points) to 74 s (30 atoms, 35 k-points, bands at 37 k-points) on 16 vCPUs (AMD EPYC), summing to 3.2 min.", "r²SCAN+U single point with band energies, 2 runs (6 atoms, bands at 1 k-point, spin-polarised): 6 s (108 k-points) and 7 s (64 k-points) on 4 vCPUs (AMD EPYC).", "HSE06 single point with band energies (6 atoms, 64 k-points, bands at 2 k-points, spin-polarised): 15 s on 16 vCPUs (AMD EPYC).", "HSE06 single point, 3 runs (spin-polarised, cell with vacuum): from 3.6 min (18 atoms, 12 k-points) to 6.4 min (24 atoms, 9 k-points) on 16 vCPUs (AMD EPYC), summing to 16 min.", "Together these used 7.9 vCPU-hours.", "These runs were for 3 cuts of its faces together."]}}